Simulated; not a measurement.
{"layers_of": "CHC", "formula": "C2H", "series": "Only the coverage changes.", "face": "C54-TiSi₂(111)", "about": "Part of a network of reactions for the thermal atomic layer deposition of TiSi2 on itself. The slab was cut from the crystal at rev-vdW-DF2's lattice (a = 4.805, b = 8.267, c = 8.541 Å), and is 6.9 Å thick, with its lowest 42% of atoms held and Si outermost. In rev-vdW-DF2 it had the lowest surface energy of 26 endings of 9 low-index faces that aren't polar, each in its smallest cell, at chemical potentials midway between those of the film's equilibria with its two neighbouring solids. In rev-vdW-DF2's tests of this slab with Cl, CO and an adatom, a finer k-mesh than the energies' moved an energy of adsorption by up to 0.01 eV (1.1%), a wider cell (where the site was the same) by 0.006 eV (0.5%), and more held layers by 0.04 eV (3.5%), where the percentages are of those energies' mean size. The film is taken to be this form of the crystal, though it may grow in another, or be amorphous.", "method": "Plane-wave PAW DFT in our DFT code. rev-vdW-DF2 made the structures and vibrations, from starts that learned potentials proposed, and r²SCAN+rVV10, optB88-vdW and RPBE are single points on those structures. optB88-vdW is close kin to rev-vdW-DF2, so their agreement shows little. RPBE has no dispersion, so it binds large fragments too weakly, to the slab and to each other. A star marks what is adsorbed. Energies are electronic, with no zero-point energy unless they say so. PET-MAD ran with D3 dispersion. The slab is Ti24Si48, with its lowest 30 atoms held, in a cell of 1.36 nm² by 25 Å, with a dipole correction. Its k-mesh is 2×2 shifted for structures and 3×3 for energies, which are extrapolated from a Gaussian smearing of 0.2 eV. Each energy had a search for lower electronic states. rev-vdW-DF2's also tested for a magnet, and the other methods have spin only where it found one. Each layer is the lowest that was found with every copy whole and touching the slab, and with no atom of the slab over about 1.8 Å from its site. It has to repeat with the cell, so an order that doesn't fit is missed. Copies may not come within bonding distance, of about 1.25 single bonds, except by metal, Si or B atoms, or as bare P. Nothing here tests a layer against breaking up, or against a compound of the film.", "known_errors": ["Against 9 binding energies of H, O and small molecules on Ru, Rh and Ir, derived from measurements, the mean absolute error was 0.33 eV (29% of the mean size) in rev-vdW-DF2, 0.49 (43%) in r²SCAN+rVV10, 0.33 (29%) in optB88-vdW and 0.29 (25%) in RPBE. In rev-vdW-DF2, all of them were too strong. RPBE's error is mostly that of NH₃ and two alkanes, which it binds too weakly or not at all. In rev-vdW-DF2, 7 differences between them of over 0.2 eV (0.61 on average) were 25% off, and 100% had the right sign. So rev-vdW-DF2 missed our pass mark (0.2 eV and 25%, with differences under 50% off and 85% right in sign). Trends between faces are barely tested. No measured case had a halogen, a precursor or a large ligand, or was on Mo or a compound.", "Against the 7 densest layers seen in vacuum on Ru and Rh, the mean absolute error was 0.10 of a layer (17% of the mean size) in rev-vdW-DF2, 0.14 (23%) in r²SCAN+rVV10, 0.10 (17%) in optB88-vdW and 0.08 (14%) in RPBE. Ours end where one more molecule binds by under 30 kT, partly at assumed temperatures, and Cl's and Br's were 56% and 31% too dense in rev-vdW-DF2, though slow sticking may limit the measured ones. Against 2 measured falls of binding with coverage on Ru, the mean absolute error was 0.18 eV (41% of the mean size) in rev-vdW-DF2, 0.15 (34%) in r²SCAN+rVV10, 0.18 (40%) in optB88-vdW and 0.07 (16%) in RPBE. So rev-vdW-DF2 met our pass mark (20% in the layers, and 0.2 eV and 50% in the falls). No measured case was of a large ligand, or on Mo or a compound.", "For 42 random fragments and faces, a search twice as long from another seed differed by 0.010 eV a copy on average over 216 counts (4% of their mean change with coverage), and 0.24 at worst, where no atom of the slab had moved by over 0.8 Å. Where one had, it was 0.037 eV a copy on average over 69 counts (11% of their mean change with coverage), and 0.23 at worst.", "In 54 random cases with no spin in the narrower cells, VASP's r²SCAN+rVV10 gave the changes in a copy's mean energy with coverage within 0.011 eV of this program's on average (2.4% of their mean size), and 0.05 eV at worst."], "search": "At each count the learned potential PET-MAD began 48 to 128 relaxations, of ordered and random arrangements and of changes to the lowest. Another learned potential also ranked the lowest, with short anneals. DFT relaxed up to 5 of each count, and a lower one may exist.", "reaction": "2 CH4(g) → CHC* + 3.5 H2(g)", "how_to_read": "A further copy's energy is the mean for those added since the row before. Structures have z from the clean slab's highest atom. Distances between copies leave out H. Only the last listed copy vibrates, with everything else still, and it needn't be a typical one.", "clean_face_in_rev-vdW-DF2": {"sides_Å": [[11.89, 0.0], [-3.26, 11.46]], "repeats_of_its_smallest_cell": 6, "work_function_eV": 4.68, "highest_atoms_Å": "Si 5.89 2.70 -2.36; Si -0.05 2.70 -2.36; Si 8.77 6.52 -2.36; Si 2.82 6.52 -2.36; Si 5.70 10.34 -2.36; Si -0.24 10.34 -2.36; Ti 1.99 1.18 -1.77; Ti 7.94 1.18 -1.77; Ti 4.87 5.00 -1.77; Ti -1.08 5.00 -1.77; Ti 1.80 8.82 -1.77; Ti 7.74 8.82 -1.77; Ti 4.92 0.45 -1.00; Ti 10.87 0.45 -1.00; Ti 7.80 4.27 -1.00; Ti 1.86 4.27 -1.00; Ti 4.73 8.09 -1.00; Ti -1.21 8.09 -1.00; Si 3.81 2.75 -0.64; Si 9.75 2.75 -0.64; Si 6.68 6.57 -0.64; Si 0.74 6.57 -0.64; Si 3.61 10.39 -0.64; Si -2.33 10.39 -0.64; Si 6.14 2.61 0.00; Si 0.20 2.61 0.00; Si 9.02 6.43 0.00; Si 3.07 6.43 0.00; Si 5.95 10.25 0.00; Si 0.01 10.25 0.00"}, "layers": [{"copies": 1, "per_nm²": 0.7, "each_further_copy_eV": {"rev-vdW-DF2": 2.88, "r²SCAN+rVV10": 3.32, "optB88-vdW": 2.93, "RPBE": 3.68, "range": "0.80 eV, 25% of their mean size (0.44 eV without RPBE)", "signs": "agree"}, "in_rev-vdW-DF2": {"copies_by_their_bonds": {"C to 1 Si and 2 Ti; C to 2 Si and 2 Ti": 1}, "bonds_to_the_slab_Å": {"C–Si": "1.94 to 1.98", "C–Ti": "2.22 to 2.54"}, "mean_bader_charge_e": -2.46, "work_function_eV": 4.6, "largest_move_of_a_slab_atom_Å": 0.51, "the_last_copy's_wavenumbers_cm-1": "279 357 459 493 589 780 1003 1102 2925", "structure_Å": "C 6.95 8.13 0.11; C 8.40 7.98 0.34; H 8.83 8.61 1.14"}}, {"copies": 4, "per_nm²": 2.9, "each_further_copy_eV": {"rev-vdW-DF2": 2.91, "r²SCAN+rVV10": 3.29, "optB88-vdW": 2.91, "RPBE": 3.67, "range": "0.76 eV, 24% of their mean size (0.38 eV without RPBE)", "signs": "agree"}, "mean_of_all_copies_eV": {"rev-vdW-DF2": 2.9, "r²SCAN+rVV10": 3.3, "optB88-vdW": 2.92, "RPBE": 3.67}, "in_rev-vdW-DF2": {"copies_by_their_bonds": {"C to 1 Si and 2 Ti; C to 2 Si and 2 Ti": 2, "C to 1 Si and 1 Ti; C to 1 Si and 2 Ti": 1, "C to 1 Si and 1 Ti; C to 2 Si and 2 Ti": 1}, "bonds_to_the_slab_Å": {"C–Si": "1.87 to 1.99", "C–Ti": "2.12 to 2.65"}, "to_the_nearest_other_copy_Å": "3.02 to 4.27", "mean_bader_charge_e": -2.35, "work_function_eV": 4.39, "largest_move_of_a_slab_atom_Å": 0.74, "the_last_copy_is_bonded": "C to 1 Si and 1 Ti; C to 2 Si and 2 Ti", "the_last_copy's_wavenumbers_cm-1": "230 376 465 538 575 754 1115 1138 2939", "structure_Å": "C 8.79 2.07 -0.18; C 7.94 2.59 0.84; H 8.29 2.97 1.81; C 6.94 8.08 0.14; C 8.38 7.92 0.38; H 8.82 8.57 1.16; C 1.27 0.45 0.16; C 2.72 0.26 0.35; H 3.18 0.90 1.12; C 3.95 4.27 0.16; C 5.30 4.05 0.60; H 5.76 4.78 1.28"}}, {"copies": 6, "per_nm²": 4.4, "mean_of_all_copies_eV": {"rev-vdW-DF2": 2.91, "r²SCAN+rVV10": 3.29, "optB88-vdW": 2.89, "RPBE": 3.69}, "in_rev-vdW-DF2": {"copies_by_their_bonds": {"C to 1 Si and 1 Ti; C to 1 Si and 2 Ti": 3, "C to 1 Si and 1 Ti; C to 2 Si and 1 Ti": 1, "C to 1 Si and 2 Ti; C to 1 Si and 3 Ti": 1, "C to 1 Si and 1 Ti; C to 2 Si and 2 Ti": 1}, "bonds_to_the_slab_Å": {"C–Si": "1.82 to 1.95", "C–Ti": "2.06 to 2.48"}, "to_the_nearest_other_copy_Å": "3.02 to 3.57", "mean_bader_charge_e": -2.26, "work_function_eV": 4.23, "largest_move_of_a_slab_atom_Å": 1.27, "the_last_copy_is_bonded": "C to 1 Si and 1 Ti; C to 2 Si and 2 Ti", "the_last_copy's_wavenumbers_cm-1": "316 357 476 568 589 670 1050 1088 3021", "structure_Å": "C 2.98 0.35 0.74; C 4.14 -0.38 1.10; H 4.89 0.02 1.79; C -0.18 4.65 0.14; C 0.44 3.66 0.90; H 0.86 3.83 1.90; C 8.23 2.33 -0.03; C 7.33 2.95 0.82; H 7.59 3.39 1.79; C 3.42 4.55 0.18; C 4.72 4.46 0.66; H 5.18 5.20 1.34; C 8.98 9.61 -0.28; C 8.69 8.40 0.40; H 8.30 8.41 1.42; C 2.75 8.88 0.19; C 3.42 7.75 0.83; H 3.90 7.79 1.82"}}, {"copies": 8, "per_nm²": 5.9, "mean_of_all_copies_eV": {"rev-vdW-DF2": 2.9, "r²SCAN+rVV10": 3.24, "optB88-vdW": 2.88, "RPBE": 3.66}, "in_rev-vdW-DF2": {"copies_by_their_bonds": {"C to 1 Si and 1 Ti; C to 1 Si and 2 Ti": 2, "C to 1 Si and 2 Ti; C to 2 Si and 1 Ti": 1, "C to 1 Si and 1 Ti; C to 2 Si and 1 Ti": 1, "C to 1 Si and 2 Ti; C to 2 Si and 2 Ti": 1, "C to 1 Ti; C to 2 Si and 1 Ti": 1, "C to 1 Si and 1 Ti (×2)": 1, "C to 1 Si and 1 Ti; C to 2 Si and 2 Ti": 1}, "bonds_to_the_slab_Å": {"C–Si": "1.79 to 2.11", "C–Ti": "2.05 to 2.53"}, "to_the_nearest_other_copy_Å": "2.94 to 3.55", "mean_bader_charge_e": -2.19, "work_function_eV": 4.08, "largest_move_of_a_slab_atom_Å": 1.57, "the_last_copy_is_bonded": "C to 1 Si and 1 Ti; C to 2 Si and 2 Ti", "the_last_copy's_wavenumbers_cm-1": "290 318 430 588 601 677 1098 1118 3019", "structure_Å": "C 7.68 0.27 0.37; C 9.09 0.16 0.33; H 9.65 0.80 1.04; C 4.75 7.43 1.18; C 5.12 8.81 1.19; H 4.44 9.52 1.68; C 9.30 5.82 -0.49; C 9.81 4.59 0.09; H 10.14 4.62 1.14; C 0.52 8.14 0.17; C 1.64 8.56 0.90; H 1.65 9.51 1.45; C 5.77 4.37 0.09; C 6.55 3.44 0.88; H 6.94 3.74 1.86; C 2.07 5.67 0.62; C 2.49 4.42 0.93; H 3.12 4.12 1.77; C 3.86 -0.13 0.82; C 4.78 0.74 1.19; H 4.89 1.21 2.18; C 1.05 0.56 0.14; C 0.20 -0.27 0.95; H -0.21 0.06 1.92"}}, {"copies": 10, "per_nm²": 7.3, "mean_of_all_copies_eV": {"rev-vdW-DF2": 3.0, "r²SCAN+rVV10": 3.34, "optB88-vdW": 2.98, "RPBE": 3.76}, "in_rev-vdW-DF2": {"copies_by_their_bonds": {"C to 1 Si and 1 Ti; C to 1 Si and 2 Ti": 2, "C to 1 Si and 1 Ti; C to 2 Si and 1 Ti": 2, "C to 1 Si and 2 Ti; C to 2 Si and 2 Ti": 2, "C to 1 Si and 1 Ti; C to 2 Si and 2 Ti": 1, "C to 1 Si and 2 Ti; C to 2 Si and 1 Ti": 1, "C to 2 Si and 1 Ti; C to 2 Si and 2 Ti": 1, "C to 1 Si": 1}, "bonds_to_the_slab_Å": {"C–Si": "1.78 to 2.04", "C–Ti": "2.09 to 2.59"}, "to_the_nearest_other_copy_Å": "2.52 to 3.16", "mean_bader_charge_e": -2.25, "work_function_eV": 3.96, "largest_move_of_a_slab_atom_Å": 1.11, "the_last_copy_is_bonded": "C to 1 Si and 1 Ti; C to 1 Si and 2 Ti", "the_last_copy's_wavenumbers_cm-1": "256 360 469 528 565 717 1093 1336 2960", "structure_Å": "C 6.15 4.74 0.16; C 6.82 3.78 0.94; H 7.36 4.03 1.87; C 4.90 7.60 1.10; C 5.11 9.01 1.23; H 4.35 9.63 1.71; C 0.53 8.46 0.43; C 1.83 8.34 0.99; H 2.18 9.13 1.67; C 3.24 5.55 -0.29; C 3.67 4.31 0.22; H 3.91 4.24 1.29; C 7.56 0.47 0.35; C 8.99 0.36 0.41; H 9.47 1.03 1.15; C 4.70 1.48 0.72; C 4.47 0.10 1.08; H 5.27 -0.36 1.67; C 9.22 5.79 -0.44; C 9.69 4.52 0.07; H 9.97 4.48 1.13; C 8.87 8.81 0.00; C 8.25 10.08 0.64; H 8.55 10.30 1.68; C 9.19 6.88 2.43; C 9.57 6.73 3.58; H 9.91 6.60 4.58; C 0.35 5.04 0.14; C 0.75 3.93 0.87; H 1.28 4.01 1.83"}}, {"copies": 12, "per_nm²": 8.8, "mean_of_all_copies_eV": {"rev-vdW-DF2": 3.13, "r²SCAN+rVV10": 3.47, "optB88-vdW": 3.09, "RPBE": 3.87}, "in_rev-vdW-DF2": {"copies_by_their_bonds": {"C to 1 Si and 1 Ti; C to 1 Si and 2 Ti": 3, "C to 1 Si": 2, "C to 1 Si and 1 Ti; C to 2 Si and 1 Ti": 2, "C to 1 Si and 2 Ti; C to 2 Si and 2 Ti": 1, "C to 1 Si and 1 Ti; C to 2 Si and 2 Ti": 1, "C to 1 Si and 2 Ti; C to 2 Si and 1 Ti": 1, "C to 1 Si and 2 Ti; C to 2 Si and 3 Ti": 1, "C to 2 Si; C to 2 Si and 2 Ti": 1}, "bonds_to_the_slab_Å": {"C–Si": "1.79 to 2.08", "C–Ti": "2.06 to 2.64"}, "to_the_nearest_other_copy_Å": "2.46 to 3.19", "mean_bader_charge_e": -2.06, "work_function_eV": 4.04, "largest_move_of_a_slab_atom_Å": 1.27, "the_last_copy_is_bonded": "C to 1 Si and 1 Ti; C to 1 Si and 2 Ti", "the_last_copy's_wavenumbers_cm-1": "261 323 472 574 621 714 1122 1304 2943", "structure_Å": "C 6.18 4.80 0.18; C 6.90 3.90 0.97; H 7.41 4.18 1.91; C -0.63 1.72 2.53; C -0.96 1.44 3.67; H -1.24 1.19 4.67; C 4.74 7.67 1.04; C 4.96 9.08 1.10; H 4.25 9.72 1.64; C 0.39 8.80 0.46; C 1.67 8.50 0.95; H 2.15 9.23 1.63; C 3.22 5.58 -0.29; C 3.75 4.40 0.24; H 3.99 4.34 1.31; C 0.70 0.55 0.14; C 1.99 0.44 0.70; H 2.33 1.22 1.40; C 7.66 0.47 0.34; C 9.09 0.33 0.37; H 9.52 0.96 1.17; C 4.91 1.62 0.73; C 4.74 0.26 1.17; H 5.61 -0.19 1.66; C 9.20 5.86 -0.46; C 9.67 4.60 0.06; H 9.95 4.59 1.12; C 9.06 8.89 0.15; C 8.09 9.17 1.24; H 8.49 9.51 2.21; C 9.17 6.63 2.42; C 9.64 6.21 3.46; H 10.07 5.85 4.37; C 0.29 4.88 0.06; C 0.70 3.81 0.86; H 1.30 3.99 1.76"}}, {"copies": 16, "per_nm²": 11.7, "mean_of_all_copies_eV": {"rev-vdW-DF2": 3.33, "r²SCAN+rVV10": 3.69, "optB88-vdW": 3.25, "RPBE": 4.01}, "in_rev-vdW-DF2": {"copies_by_their_bonds": {"C to 1 Si": 6, "C to 1 Si and 1 Ti; C to 1 Si and 2 Ti": 4, "C to 1 Si and 1 Ti; C to 2 Si and 1 Ti": 2, "C to 1 Si and 2 Ti; C to 2 Si and 3 Ti": 2, "C to 1 Si and 2 Ti; C to 2 Si and 1 Ti": 1, "C to 1 Si and 1 Ti; C to 2 Si and 2 Ti": 1}, "bonds_to_the_slab_Å": {"C–Si": "1.83 to 2.11", "C–Ti": "2.04 to 2.55"}, "to_the_nearest_other_copy_Å": "2.46 to 3.03", "mean_bader_charge_e": -1.63, "work_function_eV": 3.65, "largest_move_of_a_slab_atom_Å": 1.47, "the_last_copy_is_bonded": "C to 1 Si and 1 Ti; C to 1 Si and 2 Ti", "the_last_copy's_wavenumbers_cm-1": "256 336 438 517 588 625 1104 1317 2988", "structure_Å": "C 7.71 5.68 0.64; C 7.67 4.51 1.37; H 8.45 4.29 2.10; C 11.43 2.60 2.46; C 10.99 2.05 3.46; H 10.59 1.55 4.31; C 4.85 10.70 2.94; C 4.50 11.31 3.94; H 4.17 11.83 4.82; C -1.50 4.31 0.12; C -1.43 5.74 0.36; H -0.59 5.96 1.03; C 1.96 10.21 0.07; C 1.20 10.87 1.01; H 1.60 11.54 1.77; C 5.66 2.48 2.56; C 5.11 1.96 3.51; H 4.62 1.46 4.33; C 3.82 4.14 -0.13; C 4.90 4.63 0.56; H 4.84 5.58 1.11; C 0.64 2.28 -0.39; C 1.94 1.90 0.09; H 2.07 1.70 1.17; C 6.58 8.04 0.07; C 5.79 8.22 1.21; H 5.63 7.45 1.97; C 2.67 7.92 2.47; C 2.74 8.15 3.67; H 2.80 8.38 4.71; C -1.10 10.75 2.92; C -1.46 11.31 3.94; H -1.80 11.81 4.83; C 9.01 7.54 2.48; C 8.91 7.97 3.61; H 8.85 8.37 4.60; C 1.77 5.78 0.60; C 1.35 4.71 1.36; H 1.88 4.48 2.30; C 0.79 8.05 0.09; C -0.19 8.31 1.09; H -0.30 7.64 1.95; C 6.61 2.18 -0.33; C 7.09 0.93 0.15; H 7.17 0.83 1.25; C 7.97 10.22 0.11; C 7.15 10.83 1.03; H 7.50 11.55 1.79"}}, {"copies": 17, "per_nm²": 12.5, "mean_of_all_copies_eV": {"rev-vdW-DF2": 3.76, "r²SCAN+rVV10": 4.12, "optB88-vdW": 3.67, "RPBE": 4.44}, "in_rev-vdW-DF2": {"copies_by_their_bonds": {"C to 1 Si": 8, "C to 1 Si and 2 Ti; C to 2 Si and 2 Ti": 4, "C to 1 Si; C to 1 Si and 1 Ti": 1, "C to 1 Si and 1 Ti; C to 2 Si and 1 Ti": 1, "C to 2 Si and 1 Ti; C to 2 Si and 2 Ti": 1, "C to 1 Si and 1 Ti; C to 1 Si and 2 Ti": 1, "C to 2 Si and 2 Ti (×2)": 1}, "bonds_to_the_slab_Å": {"C–Si": "1.78 to 2.32", "C–Ti": "1.95 to 2.67"}, "to_the_nearest_other_copy_Å": "2.55 to 3.05", "mean_bader_charge_e": -1.59, "work_function_eV": 3.36, "largest_move_of_a_slab_atom_Å": 1.54, "the_last_copy_is_bonded": "C to 2 Si and 2 Ti (×2)", "the_last_copy's_wavenumbers_cm-1": "407 427 497 519 659 816 1033 1120 2856", "structure_Å": "C 3.13 8.50 -0.20; C 2.56 9.79 0.10; H 2.04 9.92 1.06; C 4.45 9.13 2.66; C 3.66 9.27 3.58; H 2.95 9.33 4.38; C 9.32 2.41 2.53; C 9.16 1.87 3.61; H 9.00 1.42 4.57; C 7.29 11.21 0.80; C 6.87 10.59 1.92; H 7.34 10.59 2.91; C 3.52 0.21 0.39; C 3.88 0.98 1.44; H 4.03 0.72 2.49; C 6.09 2.75 2.40; C 5.89 2.89 3.59; H 5.75 3.03 4.64; C 6.62 8.16 0.17; C 8.07 8.18 0.53; H 8.23 8.47 1.59; C 5.67 4.35 -0.01; C 4.22 4.13 0.23; H 3.87 4.59 1.18; C 9.49 4.55 0.05; C 10.33 5.72 0.28; H 10.99 5.61 1.14; C 1.85 2.50 -0.09; C 0.95 1.39 0.21; H 1.17 0.92 1.18; C 0.26 8.68 0.06; C 0.25 7.54 0.79; H -0.04 7.40 1.84; C 2.82 6.39 2.09; C 2.46 6.10 3.21; H 2.21 5.87 4.23; C 5.87 6.22 2.23; C 5.85 6.36 3.43; H 5.80 6.50 4.50; C 0.12 3.65 1.95; C 0.16 4.00 3.11; H 0.15 4.29 4.14; C -2.09 10.10 1.92; C -1.50 10.03 2.99; H -0.97 9.98 3.92; C 8.92 6.16 2.59; C 9.29 6.12 3.75; H 9.56 6.07 4.79; C 7.98 2.24 -0.06; C 7.24 0.98 0.27; H 7.45 0.62 1.30"}}], "denser_layers": "The search stopped once further copies bound over 3.5 eV more weakly than a lone one on PET-MAD. Beyond 16 in the cell further copies bind over 3.5 eV more weakly than a lone one in rev-vdW-DF2, so those rows are forced packings. A real layer may saturate well before that, or take up more by rebuilding the face further.", "whether_the_methods_agree_on_further_copies": {"margin_eV": 0.05, "on_each_member's_sign": {"agree": 2, "disagree": 0}, "on_each_pair's_order": {"agree": 0, "disagree": 0, "too_close_to_tell": 1}}, "doubts": ["Some of these results are doubtful; see the notes after them."], "notes_on_the_results": {"doubts": ["With 6, 8, 10, 12, 16, 17 in the cell, atoms of the slab move by up to 1.6 Å, which the listed structures don't show. So those energies include a lifting of atoms or a rebuilding of the face, which wasn't searched for itself. They can lie several eV a cell above the lowest, so no further copy's energy is listed between such a row and the next."]}, "run_times": ["a search for a fragment's layers with the learned potential PET-MAD (126 atoms): 3,318 s on 16 vCPUs (AMD EPYC).", "anneals by molecular dynamics, and relaxations with a learned potential, and not DFT, 8 runs (75 to 123 atoms): 103 to 144 s each on one shared H100.", "relaxations with a learned potential, and not DFT, 8 runs (75 to 123 atoms): 1 to 7 s each on one shared H100.", "rev-vdW-DF2 relaxation of a slab in our DFT code, 33 runs (72 to 123 atoms): 25 to 461 s each on 16 vCPUs (AMD EPYC).", "rev-vdW-DF2 single point on a slab in our DFT code, with a search for lower electronic states, 10 runs (72 to 123 atoms): 14 to 469 s each on 16 vCPUs (AMD EPYC).", "r²SCAN+rVV10 single point on a slab in our DFT code, with a search for lower electronic states, 9 runs (72 to 123 atoms): 85 to 231 s each on 16 vCPUs (AMD EPYC).", "optB88-vdW single point on a slab in our DFT code, with a search for lower electronic states, 9 runs (72 to 123 atoms): 27 to 63 s each on 16 vCPUs (AMD EPYC).", "RPBE single point on a slab in our DFT code, with a search for lower electronic states, 9 runs (72 to 123 atoms): 19 to 59 s each on 16 vCPUs (AMD EPYC).", "rev-vdW-DF2 force constants of an adsorbate by finite differences in our DFT code, 8 runs (75 to 123 atoms): 280 to 471 s each on 16 vCPUs (AMD EPYC)."]}